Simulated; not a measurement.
{"formula": "LiBaSb", "space_group": "P6_3/mmc", "property": "band gap under pressure", "method": {"name": "r²SCAN+rVV10, from cells of slightly less and more volume with the shape and atoms relaxed, at 0 K", "program": "dft", "known_error": "In our tests of r²SCAN on nine mostly stiff crystals without moments, the gap's dE/d ln V was on average 1.0 eV from the measured one and its dE/dP 7 meV per GPa, though a soft crystal's error per GPa can be many times that."}, "notes": ["The slopes leave out spin–orbit coupling, which can change them.", "The remaining notes are on the crystal's structure and ground state.", "Without spin–orbit coupling, a narrow gap in r²SCAN+rVV10 of a compound of Sb, Te, Hg or Tl can be too wide as well as too narrow.", "With spin–orbit coupling a gap in r²SCAN+rVV10 is usually too narrow, so it needn't be nearer the real one than the gap without."], "values": {"gap_slope_with_pressure_meV_per_GPa": -60.6, "gap_slope_with_log_volume_eV": 2.01, "least_direct_gap_slope_with_log_volume_eV": 1.45, "hydrostatic_bulk_modulus_GPa": 33.2}, "structure": {"cell": {"a": 4.905, "c": 9.107}, "sites": [["Li", "2c", "1/3", "2/3", 0.25], ["Ba", "2a", 0, 0, 0], ["Sb", "2d", "1/3", "2/3", 0.75]], "relaxed_in": "r²SCAN+rVV10", "starting_structure": "a measured one from the Crystallography Open Database"}, "ground_state": {"method": "r²SCAN+rVV10", "program": "dft", "energy_above_hull_meV_per_atom": 0, "band_gap_eV": 1.04, "band_gap_with_spin_orbit_eV": 0.85, "magnetic_order": "none"}, "notes_on_the_results": {"notes": ["With 2% less and more volume (steps of 0.02 in ln V), and the shape and atoms relaxed, the pressure changes by +0.69 and −0.64 GPa, which is a bulk modulus of 33.2 GPa. Each 1% of volume changes a by 0.28% and c by 0.43%.", "The r²SCAN+rVV10 gap changes by −41 meV when squeezed and by +39 meV when stretched, so dE/d ln V is 2.01 eV and dE/dP is −60.6 meV per GPa.", "The least direct gap changes by −31 meV when squeezed and by +27 meV when stretched, so its dE/d ln V is 1.45 eV and its dE/dP is −43.5 meV per GPa."]}, "run_times": {"this_property": ["r²SCAN+rVV10 relaxation in a fixed cell, 5 runs (6 atoms, 256 k-points, 1 step): 7 to 12 s each on 4 vCPUs (AMD EPYC), summing to 49 s.", "r²SCAN+rVV10 single point with band energies, 3 runs (6 atoms, 75 k-points, bands at 21 k-points): 8 to 9 s each on 4 vCPUs (AMD EPYC), summing to 26 s.", "Together these used 5.0 vCPU-minutes."]}}